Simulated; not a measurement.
{"formula": "La3NiSn", "space_group": "P6_3/mmc", "property": "plasma frequency and Fermi velocity", "method": {"name": "r²SCAN", "program": "The DFT code and BoltzTraP2 26.3.1", "known_error": "In our tests on 28 metals, its plasma frequencies missed the measured ones by 13% in the median and were mostly too high, most of all in the magnets Fe and FeSn, at 1.7 and 2.6 times the measured."}, "notes": ["BoltzTraP2 interpolated the bands from 1037 irreducible k-points. The sums over the Fermi surface are at 300 K, without spin–orbit coupling. The plasma frequency is Drude's, unscreened. All electrons are taken to have one mean free path λ, which isn't calculated. Correlations that make electrons heavier are left out."], "values": {"plasma_frequency_eV": 2.73, "rms_fermi_velocity_1e5_m_per_s": 2.52, "resistivity_times_mean_free_path_1e-16_ohm_m2": 18.7, "lowest_plasma_frequency_eV": 2.16, "highest_plasma_frequency_eV": 3.62, "resistivity_times_mean_free_path_along_best_axis_1e-16_ohm_m2": 11.8, "resistivity_times_mean_free_path_along_worst_axis_1e-16_ohm_m2": 26.3}, "structure": {"cell": {"a": 7.556, "c": 5.786}, "sites": [["La", "6h", 0.8175, 0.635, 0.25], ["Ni", "2a", 0, 0, 0], ["Sn", "2c", "1/3", "2/3", 0.25]], "relaxed_in": "r²SCAN", "starting_structure": "a calculated one from the Alexandria database"}, "ground_state": {"method": "r²SCAN", "program": "dft", "energy_above_hull_meV_per_atom": 79, "magnetic_order": "none"}, "notes_on_the_results": {"notes": ["The plasma frequency is 2.16 eV in the ab plane and 3.62 along c, with a root mean square of 2.73. On their own k-mesh, these sums have 1.29 states per eV and atom at the Fermi level.", "The resistivity times λ is 26.3 × 10⁻¹⁶ Ω m² in the ab plane and 11.8 along c, with a harmonic mean of 18.7."]}, "run_times": {"this_property": ["r²SCAN single point with band energies (10 atoms, 189 k-points, bands at 35 k-points): 24 s on 4 vCPUs (AMD EPYC).", "r²SCAN single point with band energies, 8 runs (10 atoms, 189 k-points): from 12 s (bands at 84 k-points) to 51 s (bands at 1,037 k-points) on 16 vCPUs (AMD EPYC), summing to 3.6 min.", "BoltzTraP2, band interpolation and Boltzmann transport, 5 runs (10 atoms, 10 bands): from 3 s (35 irreducible k-points) to 12 s (1,037 irreducible k-points) on 4 vCPUs (Intel Xeon), summing to 26 s.", "Together these used 60 vCPU-minutes."]}}